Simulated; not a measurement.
{"step": "CH2OH* → CH2* + OH*", "face": "Rh(100)", "about": "Part of a network of reactions for the thermal atomic layer deposition of Rh on itself. The slab was cut from the crystal at rev-vdW-DF2's lattice (a = 3.811 Å), and is 7.6 Å thick, with its lowest 60% of atoms held. In rev-vdW-DF2 its surface energy is 14% above that of the lowest face that was tried, (111). In rev-vdW-DF2's tests of this slab with Cl, CO and an adatom, a finer k-mesh than the energies' moved an energy of adsorption by up to 0.01 eV (0.6%), a wider cell (where the site was the same) by 0.007 eV (0.4%), and more held layers by 0.02 eV (1.1%), where the percentages are of those energies' mean size.", "method": "Plane-wave PAW DFT in our DFT code. rev-vdW-DF2 made the structures and vibrations, from starts that learned potentials proposed, and r²SCAN+rVV10, optB88-vdW and RPBE are single points on those structures. optB88-vdW is close kin to rev-vdW-DF2, so their agreement shows little, and RPBE has no dispersion, so it binds large fragments too weakly. A star marks what is adsorbed. Each fragment is alone in its cell on a clean face, where a film that grows is crowded and rough. Energies are electronic, with no zero-point energy unless they say so. The slab is Rh80, with its lowest 48 atoms held, in a cell of 1.16 nm² by 22.5 Å, with a dipole correction. Its k-mesh is 2×2 shifted for structures and 3×3 for energies, which are extrapolated from a Gaussian smearing of 0.2 eV. Each energy had a search for lower electronic states. rev-vdW-DF2's also tested for a magnet, and the other methods have spin only where it found one. Wavenumbers are with the slab held still, so by the reduced mass the stretch of a bond to one of its atoms is too low, by up to about half where that atom is much the lighter. Reactants and products are each at their lowest found, and apart, from runs that aren't among those timed here. Atoms count as bonded within 1.22 times the sum of their covalent radii plus 0.1 Å, and hollows of different stacking aren't told apart.", "search": "The learned potential PET-MAD began 18 scans and 40 guesses with the bonds half made, and refined the lowest, which it also tried at 24 other places. Another learned potential climbed from 32 copies of the lowest tops. DFT tried 4 of the lowest paths, and a lower one may exist. Moves between sites and conformers are taken to be faster than the step. One calculator jumped between all these structures, which is the likely cause of any warning on its trajectory's energy.", "known_errors": ["Against 15 barriers of small molecules on Ru, Rh, Ir and NiAl, derived from measurements (three are those of functionals that match molecular beams, one of them RPBE), the mean absolute error was 0.41 eV (46% of the mean size) in rev-vdW-DF2, 0.50 (55%) in r²SCAN+rVV10, 0.35 (39%) in optB88-vdW and 0.16 (18%) in RPBE. On average rev-vdW-DF2 put the 7 from the gas 0.56 eV (77%) too low, the 5 splittings on the surface 0.29 eV (31%) too low and the 3 recombinations 0.28 eV (22%) too high. In rev-vdW-DF2, 29 differences between them of over 0.2 eV (0.87 on average) were 58% off, and 86% had the right sign. So rev-vdW-DF2 missed our pass mark (0.2 eV and 25%, with differences under 50% off and 85% right in sign). RPBE met it. Trends between faces are barely tested. No measured case had a halogen, a precursor or a large ligand, or was on Mo or a silicide.", "A random 162 steps were searched again on PET-MAD alone, about three times as hard and from another seed. In rev-vdW-DF2 its top was over 0.1 eV lower (about 14% of a typical barrier) in 24, and that much higher in 11. Only 10 of the lower ones were converged saddles that lead to the products, and those were at most 0.5 eV lower.", "As a test of the program alone, VASP made r²SCAN+rVV10 single points on the same structures for 1099 steps of smaller fragments without spin. Its barriers differed from our DFT code's by a mean 0.004 eV (0.6% of their mean size), and by at most 0.03."], "outcome": "The top is a saddle that was converged on DFT's forces, with a negative curvature along its mode. DFT relaxations from its two sides gave the structures before and after it. Those could stop at 0.05 eV/Å, so either may be a shelf and no true minimum.", "top_above_the_reactants_eV": {"rev-vdW-DF2": 0.6, "r²SCAN+rVV10": 0.53, "optB88-vdW": 0.64, "RPBE": 0.82, "range": "0.29 eV, 45% of their mean size (0.11 eV without RPBE)"}, "reaction_energy_eV": {"rev-vdW-DF2": -0.55, "r²SCAN+rVV10": -0.74, "optB88-vdW": -0.44, "RPBE": -0.37, "range": "0.37 eV, 70% of their mean size (0.30 eV without RPBE)", "signs": "agree"}, "rates": {"about": "By transition-state theory, at kT/h over the highest in free energy of the top and the two sides, with no tunnelling, diffusion or count of equivalent paths. Where two fragments meet, a constant is per site, and is to be multiplied by both coverages. The adsorbate's atoms vibrate harmonically on a rigid slab, with imaginary modes and those under 50 cm⁻¹ raised to that, which understates the entropy of what is loosely bound.", "°C": [200, 300, 400], "forward": {"rev-vdW-DF2_zero_point_change_to_the_top_eV": -0.14, "rev-vdW-DF2_prefactor_over_the_top_at_300_°C_per_s": "2.3e+12", "log10_rate_constant_per_s": {"rev-vdW-DF2": [7.4, 8.3, 9.0], "r²SCAN+rVV10": [8.2, 8.9, 9.5], "optB88-vdW": [7.0, 8.0, 8.7], "RPBE": [5.1, 6.4, 7.4], "range": [3.1, 2.5, 2.1], "range_without_RPBE": [1.2, 0.9, 0.8]}}, "backward": {"rev-vdW-DF2_zero_point_change_to_the_top_eV": 0.03, "rev-vdW-DF2_prefactor_over_the_top_at_300_°C_per_s": "4.0e+12", "log10_rate_constant_per_s": {"rev-vdW-DF2": [0.0, 2.2, 3.8], "r²SCAN+rVV10": [-1.3, 1.1, 2.8], "optB88-vdW": [0.7, 2.8, 4.3], "RPBE": [-0.4, 1.9, 3.5], "range": [2.0, 1.7, 1.5], "range_without_RPBE": [2.0, 1.7, 1.5]}}}, "in_rev-vdW-DF2": {"apart": {"CH2OH*": "C to 1 Rh; O to 1 Rh", "CH2*": "C to 4 Rh; H to 2 Rh", "OH*": "O to 2 Rh"}, "along_the_path": {"before": {"eV_against_the_top_on_the_structures_mesh": -0.58, "parting_C1–O4_Å": 1.44, "bonded": "C to 1 Rh; O to 1 Rh"}, "top": {"eV_against_the_top_on_the_structures_mesh": 0.0, "parting_C1–O4_Å": 1.95, "bonded": "C to 2 Rh; H to 1 Rh; O to 2 Rh"}, "after": {"eV_against_the_top_on_the_structures_mesh": -1.18, "parting_C1–O4_Å": 4.24, "bonded": "C to 4 Rh; H to 2 Rh; O to 2 Rh"}}, "at_the_top": {"bonds_to_the_slab_Å": {"C1–Rh(s)": [1.95, 2.17], "H2–Rh(s)": [1.82], "O4–Rh(s)": [2.15, 2.16]}, "own_bonds_Å": {"C1–H2": 1.18, "C1–H3": 1.1, "O4–H5": 0.98}, "bader_charge_e": -0.42, "bader_charges_e": {"C1": -0.14, "H2": 0.04, "H3": 0.09, "O4": -0.97, "H5": 0.56}, "work_function_eV": {"clean": 5.37, "with_it": 4.74}, "d_band_centre_of_the_bonded_atoms_when_clean_eV": -1.69, "largest_move_of_a_slab_atom_Å": 0.13, "wavenumbers_cm-1": "370i 201 234 252 347 514 550 587 636 721 881 1469 2166 2970 3566", "structure_Å": "C1 0.00 0.00 1.59; H2 -0.13 -1.14 1.86; H3 -0.10 0.49 2.57; O4 1.94 -0.12 1.61; H5 2.44 -0.08 2.46; Rh(s) -0.39 -1.54 0.10; Rh(s) -0.34 1.21 0.10; Rh(s) 2.41 -1.54 0.05; Rh(s) 2.39 1.29 0.06"}}, "run_times": ["a search for a fragment's poses with the learned potential PET-MAD (85 atoms): 235 s on 16 vCPUs (AMD EPYC).", "a search for a step's saddles with the learned potential PET-MAD (85 atoms): 2,033 s on 16 vCPUs (Intel Xeon).", "rev-vdW-DF2 search for a saddle and its ends in our DFT code, with the learned potential PET-MAD choosing the steps, 2 runs (85 atoms): 722 to 1,206 s each on 16 vCPUs (AMD EPYC, Intel Xeon).", "rev-vdW-DF2 relaxation of a slab in our DFT code (80 atoms): 67 s on 16 vCPUs (Intel Xeon).", "rev-vdW-DF2 single point on a slab in our DFT code, with a search for lower electronic states, 3 runs (80 to 85 atoms): 26 to 727 s each on 16 vCPUs (AMD EPYC, Intel Xeon).", "r²SCAN+rVV10 single point on a slab in our DFT code, with a search for lower electronic states, 2 runs (80 to 85 atoms): 309 to 551 s each on 16 vCPUs (Intel Xeon).", "optB88-vdW single point on a slab in our DFT code, with a search for lower electronic states, 2 runs (80 to 85 atoms): 52 to 98 s each on 16 vCPUs (AMD EPYC, Intel Xeon).", "RPBE single point on a slab in our DFT code, with a search for lower electronic states, 2 runs (80 to 85 atoms): 41 to 71 s each on 16 vCPUs (AMD EPYC, Intel Xeon).", "searches for saddles and their ends with a learned potential, and not DFT (85 atoms): 17 s on one shared H100.", "rev-vdW-DF2 force constants of an adsorbate by finite differences in our DFT code (85 atoms): 575 s on 16 vCPUs (AMD EPYC)."]}